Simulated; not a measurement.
{"material": "amorphous Si₄O₅N₂", "defect": "C in place of N", "method": "These results are calculated by density functional theory, in the hybrid HSE06 unless a key names another functional. The film is modelled by 6 periodic cells, with no surface, which were chosen from 32 for a low energy, a wide gap and few dangling bonds. First learned NEP potentials quenched them from the melt at about 4 K/ps and a chosen density, with springs against gas molecules, and the learned PET-MAD-S 1.6 annealed those. r²SCAN then aged each by keeping whichever of over 100 local disturbances lowered it, and r²SCAN+rVV10 relaxed it to zero stress. Plain r²SCAN then relaxed its atoms once more. Each site is a random N atom of a cell. The film only relaxes about the defect, and isn't melted or annealed with it, so an impurity that was there during growth may be bonded otherwise. Our plane-wave PAW DFT code relaxed each charge at fixed volume and spin, first in r²SCAN (500 eV) from distorted starts and from the neighbouring charges' structures, and then in HSE06 (450 eV) from the best of those, and at some sites also from the bond that two holes make in the cell with nothing added, at the k-point (¼, ¼, ¼), with Γ too for the band edges. Spin–orbit coupling and zero-point motion are left out. Charged cells have Kumagai and Oba's correction, and vertical levels that of Gake et al., both in our own code, with the film's dielectric constants from perturbation theory in r²SCAN, at Γ in one to three of its cells. A carrier that is trapped away from the defect gets a point charge of its own, even in a neutral cell. Where such a neutral has one pair and no spin, the defect's point charge is shifted by the dipole of the ions' moves. With a distant carrier the correction is rough, and can be off by more than the error stated below.", "known_error": "In our tests, mostly on vacancies, H and main-group guests in oxides and nitrides, a site's thermodynamic level in HSE06 moved by 0.05 eV in VASP at the same structures (root mean square), by 0.2 in a cell four times as large, and by 0.2 with 60% more starts, which moved a mean of six sites by 0.1. Most hardly moved, and a few by 1 eV or more. Those starts moved HSE06's vertical levels by 0.4 eV, and formation energies in both HSE06 and r²SCAN by 0.2, apart from two sites in Si₃N₄. Where we compared them, HSE06's gaps of such cells lay from about 1.5 eV under measured ones (SiO₂ and AlN) to about 1 over (Nb₂O₅), so whether a level near an edge is in a real film's gap isn't settled.", "check_against_measurements": "We found no measured level of an identified defect in an amorphous nitride. In HSE06, eleven vertical levels in amorphous oxides were 0.9 eV from measured absorption, photoemission and detrapping energies (root mean square), which misses our bar of 0.6, though an absorption also has the attraction that these leave out. The error in a change was 1.2 eV, against 2.1 for predicting none. HSE06's thermodynamic levels in two silicate glasses failed against redox potentials in melts: under 80% of pairs were in order, and changes were worse than predicting none. A melt compensates each charge and these cells don't, and the errors follow the defect's charge, by about 1 eV for each unit.", "warnings": ["Some of these results are doubtful; see the notes after them."], "definitions": "A level is the Fermi level at which two relaxed charges are equal in energy, whatever barrier lies between them. A vertical level keeps the atoms of its first charge, and has no attraction between electron and hole. Each method's edges are its own highest filled and lowest empty levels of the same cell with nothing added. They can be tail states, and they and the film's own traps can lie on the miscoordinated atoms that a fast quench leaves. U is the level at which a charge gains an electron less that at which it loses one. It is given only at sites where every carrier is on or beside the defect, so its mean needn't be the difference of the mean levels. A carrier counts as spread if under about half of it lies in a sphere of 15 atoms' volume. So small a cell can't hold a shallow, hydrogen-like state. A state with no unpaired electron is spin-restricted. Each method has its own state of each charge, which is the lowest that it found before any correction, except that one with a spread carrier has to be 0.7 eV lower to count, and one with a carrier trapped elsewhere 0.5 eV. Charges that weren't tried can be lower, as the film itself can trap further carriers. A bond is any contact within 0.45 Å of the covalent radii's sum that no third atom bridges at over 80°. But two cations, or two anions, that have two N or O neighbours in common count as bonded only if they share a filled orbital near the gap. Formation energies have the Fermi level at the method's own valence edge, and exchange atoms with graphite and N₂ molecules. They leave out what the glass itself gained, where undoing the defect shows a gain. An atom's spin or share is that in its Voronoi cell. Where a state lists contacts between the film's cations, two that have an N or O neighbour in common appear only if they share a filled orbital near the gap. A real bond can be missing from that list.", "charges_tried": ["+2", "+1", "0", "−1"], "site": "4 of 6", "place_angstrom": [10.61, 3.16, 5.19], "bonds_of_the_N_that_was_there_in_r2scan": "Si at 1.78, Si at 1.79, Si at 1.82 Å", "the_host_cells_atoms_by_number_of_bonds_in_r2scan": {"N": {"3": 20}, "O": {"2": 50}, "Si": {"4": 40}}, "structure_before_relaxing_made_from_the_r2scan_host": {"lattice_angstrom": [[11.634, 0.081, 0.13], [0.072, 10.887, 0.218], [0.131, 0.229, 11.407]], "positions_angstrom": {"N1": [5.5, 7.4, 11.11], "N2": [5.78, 10.94, 4.86], "N3": [0.69, 7.97, 0.64], "N4": [2.12, 9.98, 9.23], "N5": [9.8, 7.62, 12.07], "N6": [10.91, 5.09, 2.33], "N7": [3.94, 0.5, 9.6], "N8": [4.57, 8.75, 9.26], "N9": [9.28, 4.69, 0.34], "N10": [4.95, 4.87, 10.03], "N11": [6.13, 4.45, 7.3], "N12": [11.59, 7.49, 3.46], "N13": [0.51, 0.34, 4.69], "N14": [11.84, 6.14, 11.01], "N15": [1.89, 5.86, 1.93], "N16": [-0.2, 3.01, 0.3], "N17": [7.74, 4.02, 9.64], "N18": [2.92, 6.78, 10.64], "N19": [6.68, 0.52, 10.71], "O20": [3.92, 6.02, 3.93], "O21": [7.98, 4.08, 4.97], "O22": [8.92, 4.46, 7.3], "O23": [6.73, 4.95, 0.52], "O24": [9.63, 2.28, 8.35], "O25": [8.79, 9.92, 0.2], "O26": [10.57, 6.12, 5.68], "O27": [1.85, 9.17, 4.85], "O28": [2.54, 2.8, 7.56], "O29": [9.46, 2.97, 2.76], "O30": [3.2, 11.35, 3.69], "O31": [6.92, 0.56, 2.13], "O32": [2.06, 4.56, 9.42], "O33": [8.93, 7.74, 4.4], "O34": [6.54, 7.03, 8.44], "O35": [5.43, 2.13, 3.46], "O36": [8.08, 1.61, 4.38], "O37": [3.67, 5.8, 7.96], "O38": [4.35, 5.2, 1.32], "O39": [0.36, 2.37, 2.86], "O40": [11.3, 8.68, 9.73], "O41": [5.16, 6.63, 6.15], "O42": [5.59, 2.44, 9.02], "O43": [0.9, 9.08, 7.18], "O44": [1.57, 0.88, 11.17], "O45": [10.46, 4.46, 9.43], "O46": [3.73, 4.32, 5.83], "O47": [0.88, 5.04, 4.41], "O48": [5.04, 1.81, 0.3], "O49": [1.63, 2.74, 5.1], "O50": [3.3, 9.46, 11.58], "O51": [7.85, 8.63, 2.26], "O52": [4.09, 7.69, 2.33], "O53": [0.49, 4.34, 7.08], "O54": [3.92, 1.74, 5.64], "O55": [10.64, 1.11, 10.55], "O56": [4.25, 10.2, 7.05], "O57": [8.82, 10.91, 9.17], "O58": [4.41, 8.71, 4.84], "O59": [7.68, 6.39, 6.2], "O60": [1.29, 9.88, 2.48], "O61": [11.31, 11.01, 8.44], "O62": [7.36, 8.97, 9.81], "O63": [6.49, 8.84, 6.5], "O64": [10.79, 8.93, 5.56], "O65": [0.68, 2.49, 9.22], "O66": [7.64, 2.49, 0.63], "O67": [10.43, 9.51, 2.14], "O68": [8.31, 6.04, 2.57], "O69": [6.32, 7.25, 3.83], "Si70": [7.95, 4.17, 11.35], "Si71": [6.58, 1.28, 0.72], "Si72": [6.5, 7.27, 6.83], "Si73": [11.42, 4.7, 5.72], "Si74": [4.72, 7.48, 3.86], "Si75": [5.26, 1.36, 10.18], "Si76": [3.51, 6.12, 2.35], "Si77": [9.15, 8.89, 1.35], "Si78": [1.83, 10.48, 3.87], "Si79": [2.94, 2.93, 6.01], "Si80": [4.4, 1.12, 4.25], "Si81": [6.09, 8.05, 9.62], "Si82": [3.78, 10.1, 8.61], "Si83": [0.57, 9.61, 8.66], "Si84": [5.26, 9.67, 5.84], "Si85": [7.92, 10.36, 10.37], "Si86": [3.96, 8.17, 10.79], "Si87": [9.54, 5.86, 1.53], "Si88": [7.63, 4.78, 6.4], "Si89": [11.87, 8.76, 2.27], "Si90": [5.44, 5.73, 11.47], "Si91": [0.53, 9.64, 5.71], "Si92": [7.81, 7.39, 3.3], "Si93": [6.11, 3.98, 9.0], "Si94": [10.92, 4.71, 10.96], "Si95": [0.54, 5.82, 3.02], "Si96": [-0.7, 3.27, 1.98], "Si97": [10.08, 0.9, 9.03], "Si98": [10.47, 7.53, 4.8], "Si99": [3.39, 5.48, 9.53], "Si100": [2.67, 10.72, 10.69], "Si101": [0.36, 1.9, 10.71], "Si102": [11.21, 7.77, 11.09], "Si103": [0.3, 2.05, 4.48], "Si104": [6.72, 1.08, 3.67], "Si105": [1.36, 3.61, 8.29], "Si106": [9.04, 2.97, 4.35], "Si107": [9.17, 3.78, 8.72], "Si108": [1.47, 6.44, 0.34], "Si109": [4.63, 5.24, 6.79], "C110": [10.61, 3.16, 5.19]}}, "gap_in_hse06_ev": 5.61, "gap_in_r2scan_ev": 4.63, "levels": [{"charges": "+2/+1", "above_valence_edge_in_hse06_ev": 0.49, "below_conduction_edge_in_hse06_ev": 5.12, "above_valence_edge_in_r2scan_ev": -0.65, "notes_on_hse06": ["Here a carrier lies mainly on the film's atoms beyond the defect's first neighbours at charge +2, in a trap that the film has anyway or that the defect made."]}, {"charges": "+1/0", "above_valence_edge_in_hse06_ev": 0.05, "below_conduction_edge_in_hse06_ev": 5.55, "above_valence_edge_in_r2scan_ev": 0.06}, {"charges": "0/−1", "above_valence_edge_in_hse06_ev": 2.86, "below_conduction_edge_in_hse06_ev": 2.74, "above_valence_edge_in_r2scan_ev": 2.25}, {"charges": "+2/0", "above_valence_edge_in_hse06_ev": 0.27, "below_conduction_edge_in_hse06_ev": 5.33, "above_valence_edge_in_r2scan_ev": -0.3, "notes_on_hse06": ["Here a carrier lies mainly on the film's atoms beyond the defect's first neighbours at charge +2, in a trap that the film has anyway or that the defect made."]}], "vertical_levels": [{"from_charge": "+1", "to_charge": "0", "above_valence_edge_in_hse06_ev": 4.15, "below_conduction_edge_in_hse06_ev": 1.46}, {"from_charge": "0", "to_charge": "−1", "above_valence_edge_in_hse06_ev": 4.01, "below_conduction_edge_in_hse06_ev": 1.6}, {"from_charge": "−1", "to_charge": "0", "above_valence_edge_in_hse06_ev": 1.74, "below_conduction_edge_in_hse06_ev": 3.87}], "u_by_charge_in_hse06_ev": {"0": 2.81}, "states_in_hse06": [{"charge": "+2", "unpaired_electrons": 1, "carriers": "some trapped elsewhere in the film", "lowest_of_the_charges_tried_at_fermi_levels": "below 0.27 eV", "formation_energy_in_r2scan_ev": 3.48, "correction_included_in_hse06_ev": 1.28, "bonds_of_the_added_C": "Si at 1.88, Si at 1.88, Si at 1.91 Å", "new_bonds_between_anions": ["N7–N8 at 1.54 Å"], "atoms_with_most_spin": [{"atom": "C110", "spin": 0.82}], "trapped_pairs": [{"what": "two holes, in a new bond", "mainly_on": [{"atom": "N7", "from_the_added_atom_angstrom": 7.5, "bonds": "N at 1.54, Si at 1.76, Si at 1.84, Si at 1.85 Å"}, {"atom": "N8", "from_the_added_atom_angstrom": 8.1, "bonds": "N at 1.54, Si at 1.67, Si at 1.74 Å"}]}], "other_minima": [{"uncorrected_energy_over_this_in_hse06_ev": 0.88, "unpaired_electrons": 1}, {"uncorrected_energy_over_this_in_hse06_ev": 1.04, "unpaired_electrons": 3}, {"uncorrected_energy_over_this_in_hse06_ev": 1.85, "unpaired_electrons": 3}], "unpaired_electrons_tried_in_either_method": [1, 3], "starts": {"HSE06": 6, "r²SCAN": 16}, "largest_force_ev_per_angstrom": 0.035, "relaxed_positions_of_atoms_that_moved_over_0.15_angstrom": {"N1": [5.3, 7.59, 11.09], "N2": [5.71, 11.02, 4.72], "N3": [0.73, 7.81, 0.72], "N4": [2.16, 10.1, 9.06], "N7": [4.27, 0.18, 9.52], "N8": [4.9, 9.71, 9.28], "N11": [6.05, 4.58, 7.36], "N15": [1.86, 5.54, 1.94], "N18": [2.87, 6.72, 10.78], "N19": [6.9, 0.73, 10.63], "O21": [7.84, 4.23, 4.98], "O22": [8.82, 4.33, 7.31], "O23": [6.86, 5.37, 0.29], "O24": [9.53, 2.17, 8.44], "O25": [8.84, 10.02, 0.4], "O26": [10.67, 6.19, 5.85], "O33": [8.97, 7.56, 4.47], "O34": [6.09, 7.49, 8.48], "O35": [5.34, 2.19, 3.29], "O36": [7.91, 1.74, 4.37], "O37": [3.68, 6.02, 8.02], "O38": [4.52, 5.21, 1.35], "O40": [11.44, 8.7, 9.78], "O42": [5.45, 2.52, 8.98], "O44": [1.78, 1.0, 10.99], "O46": [3.62, 4.43, 5.9], "O48": [4.97, 1.68, 0.21], "O52": [3.56, 7.56, 1.79], "O54": [4.01, 1.88, 5.56], "O55": [10.81, 0.99, 10.52], "O56": [4.04, 10.13, 6.72], "O57": [9.0, 10.68, 9.25], "O58": [4.49, 8.65, 4.62], "O59": [7.65, 6.49, 6.5], "O62": [7.41, 8.96, 10.16], "O63": [6.44, 8.92, 6.33], "O66": [7.32, 2.79, 0.78], "O67": [10.48, 9.41, 2.24], "O69": [6.4, 7.02, 3.87], "Si70": [7.89, 4.32, 11.35], "Si72": [6.47, 7.45, 6.94], "Si74": [4.93, 7.14, 4.43], "Si75": [5.43, 1.37, 10.1], "Si80": [4.34, 1.22, 4.15], "Si81": [5.96, 8.44, 9.81], "Si82": [3.67, 10.17, 8.26], "Si84": [5.22, 9.71, 5.6], "Si85": [8.07, 10.38, 10.51], "Si86": [3.73, 8.03, 11.6], "Si90": [5.46, 5.88, 11.42], "Si104": [6.64, 1.16, 3.57], "Si106": [8.89, 3.07, 4.35], "Si108": [1.38, 6.22, 0.41]}}, {"charge": "+1", "unpaired_electrons": 0, "carriers": "on or beside the defect", "formation_energy_in_r2scan_ev": 2.83, "correction_included_in_hse06_ev": 0.36, "bonds_of_the_added_C": "O at 1.78, Si at 1.83, Si at 1.95, Si at 2.02 Å", "other_minima": [{"uncorrected_energy_over_this_in_hse06_ev": 0.05, "unpaired_electrons": 2, "carriers": "some trapped elsewhere in the film"}, {"uncorrected_energy_over_this_in_hse06_ev": 1.36, "unpaired_electrons": 0, "carriers": "some trapped elsewhere in the film"}, {"uncorrected_energy_over_this_in_hse06_ev": 1.9, "unpaired_electrons": 2, "carriers": "some trapped elsewhere in the film"}], "unpaired_electrons_tried_in_either_method": [0, 2], "starts": {"HSE06": 6, "r²SCAN": 15}, "largest_force_ev_per_angstrom": 0.023, "relaxed_positions_of_atoms_that_moved_over_0.15_angstrom": {"N13": [0.59, 0.23, 4.75], "O29": [9.21, 3.1, 2.69], "O39": [-0.12, 2.72, 3.33], "Si96": [-0.95, 3.42, 1.98], "Si103": [0.39, 1.88, 4.72], "Si106": [8.82, 2.95, 4.27], "C110": [10.63, 3.16, 4.96]}}, {"charge": "0", "unpaired_electrons": 1, "carriers": "on or beside the defect", "lowest_of_the_charges_tried_at_fermi_levels": "above 0.27 eV and below 2.86 eV", "formation_energy_in_r2scan_ev": 2.88, "bonds_of_the_added_C": "Si at 1.87, Si at 1.89, Si at 1.93 Å", "atoms_with_most_spin": [{"atom": "C110", "spin": 0.82}], "unpaired_electrons_tried_in_either_method": [1], "starts": {"HSE06": 2, "r²SCAN": 12}, "largest_force_ev_per_angstrom": 0.036, "relaxed_positions_of_atoms_that_moved_over_0.15_angstrom": {"O26": [10.64, 6.24, 5.76]}}, {"charge": "−1", "unpaired_electrons": 0, "lowest_of_the_charges_tried_at_fermi_levels": "above 2.86 eV", "formation_energy_in_r2scan_ev": 5.13, "correction_included_in_hse06_ev": 0.37, "bonds_of_the_added_C": "Si at 1.80, Si at 1.80, Si at 1.83 Å", "unpaired_electrons_tried_in_either_method": [0], "starts": {"HSE06": 1, "r²SCAN": 6}, "largest_force_ev_per_angstrom": 0.041}], "notes_on_the_results": {"warnings": ["HSE06 often shares a hole between two O in silica, as at five of our six sites of Al there, where spin resonance finds it on one.", "In Si₃N₄, in both HSE06 and r²SCAN, a longer search lowered a few sites of defects in place of N by 2 eV or more, as the network rebonded about them, so these formation energies are the least settled."]}}